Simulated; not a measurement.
{"formula": "K2CuNbSe4", "space_group": "Fddd", "property": "dielectric response", "method": {"name": "r²SCAN perturbation theory for the field, and r²SCAN+rVV10 finite displacements for the vibrations, at 0 K", "program": "dft", "known_error": "In our tests against measurements, in r²SCAN, electronic permittivities over 5, in transition metals' compounds, were typically 16% too high (12 crystals), and static ones under 20 in those compounds were 13% off (10, mostly measured at room temperature)."}, "notes": ["Our six compounds of Cu had electronic permittivities 15 to 38% too high.", "The indices and the reflectance, at normal incidence, hold well below the gap and above the vibrations, and the polarisability is by Clausius and Mossotti's relation. A single permittivity is a mean over directions, and the single index and the reflectance follow from the mean electronic permittivity. The principal indices are listed lowest first, and the birefringence is their spread.", "Tensors have x along a and y in the plane of a and b, and a Born tensor is that of the atom at its site's listed position, with a row for each direction of the field.", "The listed frequencies are harmonic, at Γ and transverse, with each degenerate set given once. Stability away from Γ wasn't calculated.", "The remaining notes are on the crystal's structure and ground state.", "r²SCAN+rVV10 puts Cu's and Ag's filled d levels too high, so such a compound's gap is typically 0.6 to 1.1 eV too narrow, and can close."], "values": {"static_permittivity": 8.08, "electronic_permittivity": 5.06, "ionic_permittivity": 3.02, "refractive_index": 2.25, "principal_refractive_indices": [2.075, 2.177, 2.475], "birefringence": 0.4, "reflectance_below_the_gap": 0.148, "electronic_polarisability_Å3_per_formula_unit": 31.2, "static_permittivity_tensor": [[8.79, 0, 0], [0, 8.06, 0], [0, 0, 7.39]], "electronic_permittivity_tensor": [[6.13, 0, 0], [0, 4.74, 0], [0, 0, 4.31]], "born_charges_e": [{"site": "K", "mean": 1.27, "tensor": [[1.2, -0.04, 0], [0, 1.37, 0], [0, 0, 1.25]]}, {"site": "Cu", "mean": 0.22, "tensor": [[-0.12, 0, 0], [0, 0.39, 0], [0, 0, 0.4]]}, {"site": "Nb", "mean": 2.17, "tensor": [[3.87, 0, 0], [0, 1.61, 0], [0, 0, 1.02]]}, {"site": "Se", "mean": -1.23, "tensor": [[-1.54, 0.99, -0.83], [0.44, -1.18, 0.77], [-0.24, 0.59, -0.98]]}], "infrared_active_frequencies_cm-1": [30, 68, 74, 83, 87, 95, 99, 102, 106, 106, 147, 162, 167, 178, 321, 323, 324], "permittivity_that_each_adds": [0.0, 0.21, 0.28, 0.19, 0.68, 0.44, 0.39, 0.2, 0.17, 0.01, 0.03, 0.02, 0.02, 0.04, 0.08, 0.04, 0.24], "other_optical_frequencies_cm-1": [23, 24, 39, 53, 77, 82, 84, 85, 88, 89, 100, 108, 108, 109, 109, 111, 121, 154, 157, 158, 163, 167, 178, 251, 256, 327, 327, 329], "highest_polar_longitudinal_frequency_cm-1": 342}, "structure": {"origin_choice": 2, "cell": {"a": 5.709, "b": 13.387, "c": 23.793}, "sites": [["K", "16g", 0.125, 0.125, 0.4451], ["Cu", "8a", 0.125, 0.125, 0.125], ["Nb", "8b", 0.125, 0.125, 0.625], ["Se", "32h", 0.1213, 0.2707, 0.9327]], "relaxed_in": "r²SCAN+rVV10", "starting_structure": "a calculated one from the Materials Project"}, "ground_state": {"method": "r²SCAN+rVV10", "program": "dft", "energy_above_hull_meV_per_atom": 0, "magnetic_order": "none"}, "notes_on_the_results": {"notes": ["Of the 3.02 that the ions add to the mean permittivity, 0.68 comes from the vibration at 87 cm⁻¹ (kinetic energy 64% K and 28% Se), 0.44 from that at 95 cm⁻¹ (55% K and 44% Se) and 0.39 from that at 99 cm⁻¹ (89% K). The lowest vibration that adds 0.1 or more is at 68 cm⁻¹ (48% Se, 32% K and 20% Cu), and adds 0.21. The polar vibrations' mean frequency, weighted by what each adds and taken over inverse squares, is 94 cm⁻¹.", "The lowest optical vibration's kinetic energy is 62% Se, 17% Nb and 15% Cu, and the highest one's 53% Nb and 45% Se.", "The structure's symmetry forbids piezoelectricity."]}, "run_times": {"this_property": ["r²SCAN+rVV10 finite-difference Γ-point phonons with their ground state (16 atoms, 40 k-points): 3.7 min on 16 vCPUs (Intel Xeon).", "r²SCAN DFPT permittivity and Born charges with their ground state (16 atoms, 40 k-points, further k-points of its own for the field's response): 21 s on 16 vCPUs (AMD EPYC).", "Together these used 65 vCPU-minutes."]}}